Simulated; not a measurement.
{"formula": "VRh5Ir6", "space_group": "Immm", "property": "plasma frequency and Fermi velocity", "method": {"name": "r²SCAN", "program": "The DFT code and BoltzTraP2 26.3.1", "known_error": "In our tests on 28 metals, its plasma frequencies missed the measured ones by 13% in the median and were mostly too high, most of all in the magnets Fe and FeSn, at 1.7 and 2.6 times the measured."}, "notes": ["BoltzTraP2 interpolated the bands from 11197 irreducible k-points. The sums over the Fermi surface are at 300 K, without spin–orbit coupling. The plasma frequency is Drude's, unscreened. All electrons are taken to have one mean free path λ, which isn't calculated. Correlations that make electrons heavier are left out."], "caution": "Some of these results are doubtful; see the notes after them.", "values": {"plasma_frequency_eV": 5.08, "rms_fermi_velocity_1e5_m_per_s": 3.74, "resistivity_times_mean_free_path_1e-16_ohm_m2": 7.88, "lowest_plasma_frequency_eV": 4.57, "highest_plasma_frequency_eV": 5.41, "resistivity_times_mean_free_path_along_best_axis_1e-16_ohm_m2": 6.97, "resistivity_times_mean_free_path_along_worst_axis_1e-16_ohm_m2": 9.71}, "structure": {"cell": {"a": 3.815, "b": 7.634, "c": 11.429}, "sites": [["V", "2a", 0, 0, 0], ["Rh", "2d", 0.5, 0, 0.5], ["Rh", "4i", 0, 0, 0.336], ["Rh", "4j", 0.5, 0, 0.1624], ["Ir", "4h", 0, 0.2554, 0.5], ["Ir", "8l", 0, 0.2471, 0.1655]], "relaxed_in": "r²SCAN", "starting_structure": "a calculated one from the Alexandria database"}, "ground_state": {"method": "r²SCAN", "program": "dft", "energy_above_hull_meV_per_atom": 32, "magnetic_order": "none"}, "notes_on_the_results": {"notes": ["The plasma frequency is 5.41 eV along b, 5.21 along a and 4.57 along c, with a root mean square of 5.08. On their own k-mesh, these sums have 0.98 states per eV and atom at the Fermi level.", "The resistivity times λ is 6.97 × 10⁻¹⁶ Ω m² along b, 7.46 along a and 9.71 along c, with a harmonic mean of 7.88.", "These figures aren't quite converged: between the two densest k-meshes that were used, the lowest, the middle and the highest plasma frequency differ by 0.15, 0.16 and 0.15 eV, and their root mean square by 3%."]}, "run_times": {"this_property": ["r²SCAN single point with band energies, 28 runs (12 atoms, 288 k-points): from 11 s (bands at 78 k-points) to 74 s (bands at 861 k-points) on 16 vCPUs, summing to 17 min.", "BoltzTraP2, band interpolation and Boltzmann transport, 4 runs (12 atoms): from 6 s (11 bands, 78 irreducible k-points) to 17 s (12 bands, 1,319 irreducible k-points) on 4 vCPUs (AMD EPYC), summing to 39 s.", "BoltzTraP2, band interpolation and Boltzmann transport, 2 runs (12 atoms, 12 bands): 46 s (3,789 irreducible k-points) and 7.3 min (11,197 irreducible k-points) on 32 vCPUs.", "Together these used 8.8 vCPU-hours."]}}